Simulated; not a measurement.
{"formula": "TaNb2W5", "space_group": "I4/mmm", "property": "orbital make-up of the electronic states", "method": {"name": "r²SCAN, with Löwdin's projections of the states", "program": "our DFT code", "known_error": "In our tests on 61 crystals, our DFT code and VASP agreed within 0.05 eV on a centre and 1 point on a share nine times in ten, but another choice of orbitals often changes a share by 10 to 60% of itself, and typically moves a centre by 0.1 eV, or by 0.3 for an early metal's d and 0.7 for a metal's p."}, "notes": ["Our DFT code projects the states on free atoms' orbitals, made orthogonal by Löwdin's method, and our own script averages over energy, so counts and shares are approximate.", "A shell's centre is the mean energy of the middle 80% of its filled states, over all its element's atoms, and its marks are the means around their 10% and 90% points. Its count includes its share of the bonds, so a formally empty shell has one too.", "Energies are from the Fermi level, and states are counted down to −17 eV. A shell may have gaps between its marks, so its centre is a mean and needn't be a level. Weight in a distant band can pull a mark far out, and the centre too.", "Densities of states are of both spins, and are converged to about 5%, except beside narrow peaks and in dips. Those at the Fermi level are averaged over about 0.1 eV, so beside a steep edge they take in its tail.", "The rest of the states lies in shells that aren't named, such as most elements' outer s, or in no orbital, as between the atoms. Most metals' empty p shells aren't projected on, so their neighbours' counts and shares take in part of that weight.", "These states are calculated without spin–orbit coupling, which would split Ta 5d and W 5d."], "values": {"filled_shells": {"Ta 5d": {"electrons_per_atom": 4.0, "centre_eV": -2.38, "lower_mark_eV": -4.6, "upper_mark_eV": -0.6}, "Nb 4d": {"electrons_per_atom": 4.3, "centre_eV": -2.23, "lower_mark_eV": -4.4, "upper_mark_eV": -0.7}, "W 5d": {"electrons_per_atom": 4.9, "centre_eV": -2.32, "lower_mark_eV": -4.4, "upper_mark_eV": -0.7}}, "states_at_the_fermi_level_per_eV_per_atom": 0.42, "mean_states_per_eV_per_atom_in_ranges_from_the_fermi_level": {"−1.5 to 0 eV": 1.14, "−0.3 to 0 eV": 0.52, "0 to 0.3 eV": 0.41, "0 to 1.5 eV": 0.41}, "shares_at_the_fermi_level_percent": {"W 5d": 51, "Nb 4d": 18, "Ta 5d": 9, "the rest": 22}, "states_at_the_fermi_level_per_eV_per_atom_of_its_element": {"Ta 5d": 0.31, "Nb 4d": 0.3, "W 5d": 0.34}}, "structure": {"cell": {"a": 4.541, "c": 12.842}, "sites": [["Ta", "2a", 0, 0, 0], ["Nb", "4e", 0, 0, 0.2493], ["W", "2b", 0, 0, 0.5], ["W", "8g", 0, 0.5, 0.1237]], "relaxed_in": "r²SCAN", "starting_structure": "a calculated one from the Alexandria database"}, "ground_state": {"method": "r²SCAN", "program": "our DFT code", "energy_above_hull_meV_per_atom": 18, "magnetic_order": "none"}, "notes_on_the_results": {"notes": ["Within 1.5 eV of the Fermi level the density of states, per eV and atom and averaged over about 0.1 eV, is highest (1.73) at −1.00 eV. It stays above half of that from −2.68 to −0.38 eV, which reaches beyond those 1.5 eV. Within 1.5 eV of the Fermi level it is lowest (0.35) at +0.70 eV."]}, "run_times": {"this_property": ["Our DFT code, r²SCAN single point with density of states (8 atoms, 8×8×8 k-mesh, 15×15×15 k-mesh for the density of states): 16 s on 16 vCPUs (AMD EPYC)."]}}